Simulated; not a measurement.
{"formula": "RbNaRhCl6", "space_group": "P312", "property": "band gap", "method": {"name": "HSE06, without phonons or spin–orbit coupling", "program": "dft", "known_error": "In our one test on a magnet of a 4d or 5d metal HSE06's gap was about 2 eV wider than the measured one, and in 44 magnetic insulators of 3d metals it missed by 0.7 eV on average."}, "notes": ["Whether the gap is direct is judged in the zone of the magnetic cell, which is twice as large as the crystal's primitive cell and folds its bands.", "An atomic sphere holds only a third to three quarters of a 4d or 5d ion's spin.", "The remaining notes are on the crystal's structure and ground state.", "r²SCAN+rVV10 can choose the wrong magnetic order, or give one to a crystal that really has none."], "caution": "The crystal's structure or ground state is in some doubt; see the notes after the results.", "structure": {"cell": {"a": 6.709, "c": 6.842}, "sites": [["Rb", "1a", 0, 0, 0], ["Na", "1d", "1/3", "2/3", 0.5], ["Rh", "1f", "2/3", "1/3", 0.5], ["Cl", "6l", 0.3875, 0.0471, 0.6963]], "relaxed_in": "r²SCAN+rVV10", "starting_structure": "a calculated one from the Alexandria database"}, "values": {"band_gap_eV": 1.35, "gap_type": "indirect", "least_direct_gap_eV": 1.54, "sizes_of_the_largest_moments_within_atomic_spheres_μB": {"Rh": 0.68}}, "ground_state": {"method": "r²SCAN+rVV10", "program": "dft", "energy_above_hull_meV_per_atom": 99, "band_gap_eV": 0.07, "magnetic_order": "antiferromagnetic", "kind_of_order_is_decided_in_this_method": false}, "notes_on_the_results": {"notes": ["The remaining notes are on the crystal's structure and ground state.", "The magnetic order is undecided, since the lowest states are too close to rank with confidence.", "The Rh ions lie on a symmetry axis and, by a rough count from the net moment, may have their d level partly filled. Uniform strains that split it led to no clearly lower state, but no run started from a Jahn–Teller distortion that alternates from ion to ion. So r²SCAN+rVV10 could have missed a gap that needs such a distortion, or an order of the orbitals or charges.", "The ground state leaves out spin–orbit coupling, which is strong on Rh, and can change or remove the moments, and with them the order and any gap."]}, "run_times": {"this_property": ["HSE06 single point with band energies, 2 runs (18 atoms, 18 k-points, spin-polarised): 44 s (bands at 2 k-points) and 2.9 min (bands at 3 k-points) on 16 vCPUs (Intel Xeon)."]}}